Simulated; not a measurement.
{"formula": "Gd2O3", "space_group": "Ia-3", "property": "refractive index and optical absorption", "method": {"name": "r²SCAN by independent particles, moved to HSE06's gap, without excitons, local fields, phonons or spin–orbit coupling", "program": "dft", "known_error": "We have no test on magnets, and in our tests on 54 other crystals with direct gaps over 1.2 eV, it missed the refractive index measured below the gap by 3% on average."}, "notes": ["In a magnet one shift for all transitions is crude, and those within an ion's own shell, which colour many such crystals, are missing. Its magnetic order, with its orbitals, has less symmetry than the given structure, and so adds to any difference between polarisations. Domains, or warmth, would average that part out. r²SCAN misplaces the f levels of Gd, so the transitions from or to them are unreliable.", "The remaining notes are on the crystal's structure and ground state.", "The gap in r²SCAN is typically 20 to 30% too narrow, by our tests.", "r²SCAN can choose the wrong magnetic order, or give one to a crystal that really has none."], "caution": "Some of these results are doubtful; see the notes after them.", "values": {"refractive_index_at_long_wavelengths": 1.95, "electronic_permittivity": 3.82, "refractive_index_at_589_nm": 1.99, "abbe_number": 41, "onset_of_direct_absorption_at_1_per_μm_eV": 5.36, "onset_above_band_gap_eV": 0.21, "onset_of_direct_absorption_at_10_per_μm_eV": 5.9, "direct_absorption_at_589_nm_per_μm": 0, "efficiency_of_an_ideal_solar_cell_0.5_μm_thick_by_direct_absorption_percent": 0.0}, "measured": ["Measured: electronic permittivity 4.4 (square of refractive index).", "Measured: electronic permittivity 4.41 (square of refractive index).", "Measured: refractive index 1.96 (cubic, single crystal, at 589 nm, 298 K).", "Measured: refractive index 1.82 (at 5000 nm).", "Measured: refractive index 1.96 (single crystal, median index)."], "structure": {"cell": {"a": 10.801}, "sites": [["Gd", "8a", 0, 0, 0], ["Gd", "24d", 0.2814, 0, 0.25], ["O", "48e", 0.0993, 0.1408, 0.6293]], "relaxed_in": "r²SCAN", "starting_structure": "a measured one from the Crystallography Open Database"}, "ground_state": {"method": "r²SCAN", "program": "dft", "energy_above_hull_meV_per_atom": 0, "magnetic_order": "ferrimagnetic", "kind_of_order_is_decided_in_this_method": false}, "notes_on_the_results": {"notes": ["Every transition is moved up by 1.23 eV, which makes the least direct gap 5.18 eV, as in HSE06. The band gap in HSE06 is 5.15 eV, and without phonons nothing is absorbed between the two.", "The transition across r²SCAN's least direct gap, at Γ, is weak: its Kane energy 2|p|²/m is 0.50 eV, as a mean over polarisations. That is summed over the 2 transitions within about 0.03 eV of the lowest. The first transition at that point whose mean Kane energy is 1 eV or more lies 0.12 eV higher.", "Some polarisation reaches 1 per μm at 5.34 eV, and at 5.45 eV all of them do, a spread of 0.11 eV.", "Up to 12 eV, the mean ε₂, smoothed, has peaks of 4.5 at 8.9 eV and 5.0 at 11.2 eV.", "The order of its spins splits polarisations that the given structure makes alike, so the spread of the onsets is unsure, and the birefringence may owe something to that order.", "The onsets share the error of HSE06's gap. In our tests on crystals other than halides to which it gave 4 to 6 eV, HSE06 missed 14 measured band gaps by 0.4 eV on average, nearly always too narrow, and 28 edges of absorption by as much, either way.", "The remaining notes are on the crystal's structure and ground state.", "The magnetic order is undecided, since the lowest states are too close to rank with confidence. Its opposed Gd moments are equal, as in an antiferromagnet, and it counts as ferrimagnetic only because no symmetry relates their sites."]}, "run_times": {"this_property": ["HSE06 single point (40 atoms, 2×2×2 k-mesh, spin-polarised): 13 min on 16 vCPUs (AMD EPYC).", "r²SCAN single point with independent-particle optics, 2 runs (40 atoms, 4×4×4 k-mesh, spin-polarised): 1.9 min (1 k-point for the optics, 264 empty bands) and 61 min (321 empty bands) on 16 vCPUs (AMD EPYC).", "Together these used 20 vCPU-hours."]}}